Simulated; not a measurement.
{"formula": "NaTl2PaS4", "space_group": "P2/m", "property": "electric field gradients and quadrupole couplings", "method": {"name": "r²SCAN+rVV10", "program": "dft", "known_error": "In our tests on 74 crystals, 83 quadrupole couplings of various elements lay typically 10% from the measured ones, and within 25% four times in five, though small ones can be far off."}, "notes": ["The gradients are for atoms at rest. Vzz is the tensor's principal value of largest size. A coupling is the size of eQVzz/h, for the isotope's tabulated quadrupole moment Q (Stone, IAEA, INDC(NDS)-0833, 2021). A site's number counts its element's sites in the structure's order. The gradients are calculated with harder PAW data than usual, which can change the gradients at elements other than Pa by about a tenth.", "Spin–orbit coupling is left out, which can move the gradients at and beside Tl and Pa. In our tests it moved some heavy elements' by next to nothing, and Bi's in Bi₂Se₃ by over half.", "The remaining notes are on the crystal's structure and ground state.", "Few compounds of Pa have been made, so a missing competing phase is likelier than usual.", "Without spin–orbit coupling, a narrow gap in r²SCAN+rVV10 of a compound of Sb, Te, Hg or Tl can be too wide as well as too narrow.", "With spin–orbit coupling a gap in r²SCAN+rVV10 is usually too narrow, so it needn't be nearer the real one than the gap without."], "caution": "Some of these results are doubtful; see the notes after them.", "structure": {"cell": {"a": 6.864, "b": 4.091, "c": 7.724, "beta": 107.11}, "sites": [["Na", "1a", 0, 0, 0], ["Tl", "1f", 0, 0.5, 0.5], ["Tl", "1g", 0.5, 0, 0.5], ["Pa", "1e", 0.5, 0.5, 0], ["S", "2m", 0.2835, 0, 0.8014], ["S", "2n", 0.2661, 0.5, 0.2029]], "relaxed_in": "r²SCAN+rVV10", "starting_structure": "a calculated one from the Alexandria database"}, "values": {"sites": {"Na": {"Vzz_1e21_V_per_m2": -0.33, "asymmetry": 0.84, "isotope": "23Na", "quadrupole_coupling_size_MHz": 0.835, "highest_NQR_line_MHz": 0.464}, "Tl1": {"Vzz_1e21_V_per_m2": -5.85, "asymmetry": 0.61}, "Tl2": {"Vzz_1e21_V_per_m2": -6.66, "asymmetry": 0.33}, "Pa": {"Vzz_1e21_V_per_m2": 25.8, "asymmetry": 0.76, "Vzz_axis": "at 86° to its shortest bond (to S)"}, "S1": {"Vzz_1e21_V_per_m2": -2.33, "asymmetry": 0.82, "isotope": "33S", "quadrupole_coupling_size_MHz": 3.9, "highest_NQR_line_MHz": 2.16}, "S2": {"Vzz_1e21_V_per_m2": 1.91, "asymmetry": 0.59, "isotope": "33S", "quadrupole_coupling_size_MHz": 3.2, "highest_NQR_line_MHz": 1.69}}}, "ground_state": {"method": "r²SCAN+rVV10", "program": "dft", "energy_above_hull_meV_per_atom": 0, "magnetic_order": "none"}, "notes_on_the_results": {"notes": ["Where the asymmetry is near 1, Vzz's sign and axis say little."]}, "run_times": {"this_property": ["r²SCAN+rVV10 single point with electric field gradients (8 atoms, 200 k-points, 800 eV cutoff): 88 s on 4 vCPUs (Intel Xeon)."]}}